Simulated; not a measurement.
{"formula": "BiVO4", "space_group": "I4_1/amd", "property": "point defect", "of": {"defect": "Mo on V's site"}, "method": {"name": "HSE06 supercell at one k-point, with the atoms held where r²SCAN left them after a search in PBEsol, and corrected for its size", "program": "VASP 6.6.1, with our DFT code for the band gap and the permittivities, and pydefect 0.10.1 for the correction", "known_error": "Twenty donors' levels were 0.13 eV from measured ones on average, but the eight deeper than 0.1 eV were 0.3 off and the worst 1.2."}, "notes": ["Charges from +1 to −1 were calculated, in a supercell of 48 atoms whose images lie 9.7 Å apart. There, at one mean-value k-point, away from Γ, VASP relaxed nine defect structures with PBEsol, and then, with r²SCAN, the best at each charge that the defect held. A relaxation stops, often at its first step in the second functional, once it is predicted to gain under 4 meV more in the first or 8 meV in the second, and that gain is counted. One that runs out of steps may have up to 50 meV left. The size correction (after Kumagai and Oba) uses a static permittivity of 49 to 52 by axis.", "Only the nearest neighbours are listed, so longer bonds may be left out.", "In such a compound of Bi and V, HSE06's gap may be too wide as well as too narrow, and the levels' depths err with it.", "The remaining notes are on the crystal's structure and ground state.", "With spin–orbit coupling a gap in r²SCAN is usually too narrow, so it needn't be nearer the real one than the gap without."], "caution": "Some of these results are doubtful; see the notes after them.", "values": {"host_band_gap_eV": 3.74, "stable_charges": [1, 0], "further_charges_may_be_stable": true, "transition_levels": [{"charges": "+1/0", "above_valence_band_eV": 2.92, "below_conduction_band_eV": 0.82}]}, "structure": {"origin_choice": 2, "cell": {"a": 7.303, "c": 6.441}, "sites": [["Bi", "4a", 0, 0.75, 0.125], ["V", "4b", 0, 0.25, 0.375], ["O", "16h", 0, 0.0689, 0.2059]], "relaxed_in": "r²SCAN", "starting_structure": "a measured one from the Crystallography Open Database"}, "ground_state": {"method": "r²SCAN", "program": "our DFT code", "energy_above_hull_meV_per_atom": 0, "magnetic_order": "none"}, "notes_on_the_results": {"notes": ["VASP then ran HSE06 on two of the defect's structures and on the perfect cell, with the atoms held. Those are the states that were stable in r²SCAN or might become so, with any other spin that lay lowest in PBEsol but that neither of the two could hold, and the hybrid hasn't tested any other charge. The valence-band top is the perfect cell's highest level, moved by r²SCAN's step from its k-point to the true top, and the gap of 3.7 eV is HSE06's by our DFT code. These values leave out spin–orbit coupling, which narrows the ground state's gap by 0.20 eV.", "As the Fermi level rises through the gap, the defect's charge goes from +1 to 0. (+1/0) lies 2.92 eV above the valence-band top and 0.82 eV below the conduction-band bottom. No negative state was found to be stable in the gap (but no starting structure put a second electron into the first one's distortion).", "Counting from the valence-band top, the study from r²SCAN's energies, in the same gap, has (+1/0) at 3.06 eV. That study's energy at a charge of 0 isn't plain r²SCAN's, whose self-interaction tends to spread a carrier. The trapped electron's energy is taken from its orbital, as calculated in the same structure without that carrier.", "At a charge of +1, it has 4 O at 1.76 Å, where V had 4 O at 1.71 Å. At a charge of 0, with one unpaired electron and 82% of the atoms' spin on one V, it has 4 O at 1.76 Å, where V had 4 O at 1.71 Å.", "At a charge of 0, HSE06 leaves a force of 0.7 eV/Å, net of any in the perfect cell, on an atom, so that state might gain up to some tenths of an eV by relaxing. With self-interaction taken out, the study in r²SCAN traps an electron 0.68 eV from the conduction-band bottom, at a charge of 0. Methods can differ by half an eV or more on such a carrier, even on one structure.", "Where Mo has a partly filled d or f shell, its levels are less sure, since its structures and spins come from semilocal functionals, and a hybrid too can misplace such a shell. At a charge of −1 the extra electrons spread widely from each of the search's usual starting structures that settled in PBEsol, whose conduction band lies too low. So three distorted starting structures were relaxed again at a k-point where that band lies 0.14 eV higher. None gave a settled structure with those electrons localised in the gap. A DX centre isn't ruled out.", "Another form of this crystal is 1 meV per atom lower, so this one may be unstable to a distortion that this supercell can't hold.", "The remaining notes are on the crystal's structure and ground state.", "Without spin–orbit coupling, a wide gap in r²SCAN of an oxide of Bi is typically within about 10% of the measured edge of absorption."]}, "run_times": {"this_property": ["Our DFT code, r²SCAN single point (12 atoms, 4×4×4 k-mesh): 8 s on 4 vCPUs (AMD EPYC).", "Our DFT code, HSE06 single point with band energies (12 atoms, 4×4×4 k-mesh, bands at 3 k-points): 38 s on 16 vCPUs (AMD EPYC).", "Our DFT code, r²SCAN single point with band energies (12 atoms, 5×5×5 k-mesh, bands at 4 k-points): 7 s on 4 vCPUs (AMD EPYC).", "Our DFT code, r²SCAN DFPT Γ-point phonons, permittivity and Born charges with their ground state (12 atoms, 5×5×5 k-mesh, further k-points of its own for the field's response): 34 s on 16 vCPUs (AMD EPYC).", "pydefect, finite-size charge corrections, 13 runs: 2 to 3 s each on 4 vCPUs, summing to 31 s.", "Its runs, timed or not, include those on the perfect crystal, and the semilocal search for the defect's structures."]}}